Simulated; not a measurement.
{"property": "XPS core-level shifts at a defect", "host": "α-quartz SiO₂", "formula": "SiO2", "space_group": "P3_221", "defect": "C on a site of Si next to an interstitial K", "symbol": "C_Si–K_i(+1)", "charge": 1, "series": ["Core-level shifts of K in α-quartz SiO₂", "Core-level shifts of C in α-quartz SiO₂", "Core-level shifts of the host's atoms around a guest on a site of Si next to an interstitial K in α-quartz SiO₂"], "method": "Every value is calculated by DFT, and not measured, in the plane-wave PAW program VASP 6.6.1. The cell has 144 sites, on a lattice from r²SCAN in our DFT code, with one mean-value k-point, a cutoff of 410 eV and the PAW files C, K_sv, O and Si_GW. The start is the lowest state of this charge in an earlier search of many sites, shapes and spins, in r²SCAN and HSE06. Its relaxation is in the meta-GGA r²SCAN, as a closed shell. That state's bonds, charges and core levels are used to choose at most three atoms, within 5.5 Å of the defect. On that structure, r²SCAN, the screened hybrid HSE06 and the GGA PBEsol give each one's binding energy as the difference of two total energies (ΔSCF), without and with a whole core hole. Its electron leaves the cell, the valence electrons relax, and the atoms and the other core electrons are held. The hole has no spin, and there is no spin–orbit coupling. Such an energy holds a constant of the PAW file, so only its shift is given, from a reference in the same supercell. Our own code aligns each cell with the perfect one by its far atoms' core levels, and takes out the potential of a charged defect's images, as Kumagai and Oba's point charges (Phys. Rev. B 89, 195205) in the crystal's calculated static permittivity. Bader charges are from critic2, with the smooth valence density summed in the whole density's basins, so they can differ from all-electron ones. The warm-ups start from neutral atoms' density, which in a charged cell draws a harmless warning from VASP's mixer (BRMIX).", "definitions": "A positive shift is to a higher binding energy. It's that between two peaks of one sample, with one Fermi level, in the limit of few defects. A defect that moves the Fermi level also moves all the peaks together, which isn't counted. A charged defect's own potential is counted, with no screening by free carriers or by a nearby defect of the other sign. The initial-state part is from the Kohn–Sham core level in the ground state, and the screening part is the rest, which is negative where the electrons screen the hole better than at the reference. The final state is the one that an SCF with a closed shell reached, and there are no satellites, widths or intensities. Few atoms lie beside a dilute defect, so a shift doesn't show that its peak could be seen. A small v is a vacancy.", "lab_check": "This method missed its lab check, whose mark was a mean miss of 25%. On 36 shifts of a host's atom with one or two known bonds changed, r²SCAN's mean miss was 0.63 eV, or 56% of the measured shifts' mean size (59% in HSE06 and 52% in PBEsol). Of the 34 that were measured at 0.3 eV or more, it gave 33 the right sign and 1 almost no shift, but it gave the smaller shift of Si–H in silicon the wrong sign. All are lines of O, C, Si, Ge or As, so no metal's line was checked, and none was measured at a lone defect in a bulk crystal. They are of the same bond at a surface, at an interface or in a film, where its strain, screening and charge differ. Our shift was too large in 13 of the 14 where our defect was charged (mostly O–H), and too small in 15 of the 22 where it was neutral. On 6 shifts between two forms of a guest, mostly in heavily doped or implanted samples, r²SCAN's mean miss was 2.55 eV (89%), with every sign right. Most of that miss is from two shifts in SiO₂ between forms of opposite charge, which it made about 2.5 times too large.", "known_error": "In our tests in r²SCAN, a cell about twice as large moved 35 shifts at 16 charged defects by a mean 0.02 eV (1.5% of their mean size) and at most 0.08, and 12 shifts at 6 neutral ones by a mean 0.04 eV (6%) and at most 0.15, at a deep defect in silicon. A cutoff of 600 eV with harder PAW files for the light elements moved 20 shifts by a mean 0.01 eV (0.7%). Like atoms' core levels in the perfect cells differ by up to 0.04 eV, and mostly by under 0.01, so a shift of under 0.1 eV means little. Searching 61 defects again, with three times the random moves, found a lower state at 7 of their 183 stable charges (4%).", "lines": [{"line": "K 2p", "atom": "K1", "which": "the defect's own K", "neighbours_in_r²SCAN": "8 O at 2.39 to 3.21 Å, 1 C at 2.95 Å and 3 Si at 3.02 to 3.05 Å", "Bader_charge_in_r²SCAN_e": 0.84, "against": "the line of K_i(+1) in the same crystal", "shift_eV": {"r²SCAN": -0.15, "HSE06": -0.14, "PBEsol": -0.14}, "agreement_between_methods": "The three methods agree on the sign. They span 0.01 eV, or 7% of their mean size.", "parts_in_r²SCAN_eV": {"initial_state": -0.14, "screening": -0.01}, "alignment_and_images_included_in_r²SCAN_eV": -0.06, "reference_sites_in_r²SCAN": [{"neighbours": "8 O at 2.41 to 3.06 Å and 4 Si at 2.96 to 3.08 Å", "Bader_charge_e": 0.84}]}, {"line": "C 1s", "atom": "C2", "which": "the defect's own C", "neighbours_in_r²SCAN": "4 O at 1.36 to 1.43 Å and 1 K at 2.95 Å", "Bader_charge_in_r²SCAN_e": 2.31, "against": "the line of C_Si(0) in the same crystal", "shift_eV": {"r²SCAN": 0.94, "HSE06": 0.97, "PBEsol": 0.93}, "agreement_between_methods": "The three methods agree on the sign. They span 0.04 eV, or 4% of their mean size.", "parts_in_r²SCAN_eV": {"initial_state": 0.97, "screening": -0.03}, "alignment_and_images_included_in_r²SCAN_eV": 0.8, "reference_sites_in_r²SCAN": [{"neighbours": "4 O at 1.39 to 1.40 Å", "Bader_charge_e": 2.32}]}, {"line": "O 1s", "atom": "O6", "which": "the O whose bonds the defect changes most, or one of several such, which is on or near a site of its own, 1.4 Å from the nearest part of the defect", "neighbours_in_r²SCAN": "1 C at 1.43 Å, 1 Si at 1.66 Å and 1 K at 2.39 Å", "Bader_charge_in_r²SCAN_e": -1.4, "against": "the line of O in the perfect crystal", "shift_eV": {"r²SCAN": 1.27, "HSE06": 1.31, "PBEsol": 1.28}, "agreement_between_methods": "The three methods agree on the sign. They span 0.04 eV, or 3% of their mean size.", "parts_in_r²SCAN_eV": {"initial_state": 1.55, "screening": -0.28}, "alignment_and_images_included_in_r²SCAN_eV": 0.75, "reference_sites_in_r²SCAN": [{"neighbours": "2 Si at 1.61 to 1.62 Å", "Bader_charge_e": -1.62}]}], "structure_in_r²SCAN": {"shape": "One K lies between the sites, with 7 O at 2.39 to 2.96 Å, 1 C at 2.95 Å and 3 Si at 3.02 to 3.05 Å. One C lies 0.52 Å from a 4-fold site of Si, with 4 O at 1.36 to 1.43 Å and 1 K at 2.95 Å. Those two atoms are 2.95 Å apart.", "largest_force_eV_per_Å": 0.03, "triplet_above_the_closed_shell_at_this_structure_and_k_point_eV": 6.82, "nearest_and_most_shifted_atoms": {"columns": "atom, x, y and z (Å from the defect's middle), Bader charge (e), and initial-state shift (eV; C 1s, K 2p, O 1s and Si 2p) from its own site in the perfect crystal, or for one of the defect's own atoms from its reference", "rows": ["K1 0.675 1.304 -0.122 +0.84 -0.14", "C2 -0.675 -1.304 0.123 +2.31 +0.97", "O3 -1.435 -1.790 1.139 -1.38 +1.35", "O4 -0.595 -2.178 -0.919 -1.39 +1.39", "O5 0.629 -1.010 0.631 -1.40 +1.57", "O6 -1.253 -0.087 -0.361 -1.40 +1.55", "O7 2.632 2.557 -0.875 -1.62 +1.15", "O8 1.196 3.329 1.250 -1.62 +1.19", "Si9 -2.795 -1.204 1.858 +3.24 +0.89", "O10 -0.808 1.612 -2.431 -1.62 +1.25", "O11 2.254 0.273 -2.145 -1.62 +1.03", "Si12 0.594 -3.118 -1.561 +3.24 +0.95", "O13 -0.622 1.850 2.484 -1.61 +0.88", "Si14 1.800 -1.234 1.787 +3.23 +1.20", "Si15 -1.962 0.849 -1.535 +3.23 +1.38", "Si16 2.373 3.778 0.192 +3.23 +1.09"]}, "references": {"C_Si(0)": "One C lies on a 4-fold site of Si, with 4 O at 1.39 to 1.40 Å.", "K_i(+1)": "One K lies between the sites, with 8 O at 2.41 to 3.06 Å and 4 Si at 2.96 to 3.08 Å."}, "primitive_cell_Å": ["4.9192 0.0000 0.0000", "-2.4596 4.2602 0.0000", "0.0000 0.0000 5.4160"], "supercell_matrix": [[-2, 1, 0], [-2, -3, 0], [2, 1, 2]], "nearest_image_Å": 13}, "run_times": ["r²SCAN relaxation in VASP, with core levels and a triplet's single point, 3 runs (144 to 145 atoms): 675 to 1,300 s each on 16 vCPUs (AMD EPYC, Intel Xeon).", "r²SCAN relaxation of the perfect cell in VASP, with core levels and Bader charges (144 atoms): 271 s on 16 vCPUs (Intel Xeon).", "r²SCAN single point in VASP, and its Bader charges in critic2, 4 runs (144 to 145 atoms): 175 to 296 s each on 16 vCPUs (AMD EPYC, Intel Xeon).", "r²SCAN single points without a core hole and with each, in VASP, from a semilocal warm-up, 4 runs (144 to 145 atoms): 248 to 759 s each on 16 vCPUs (AMD EPYC, Intel Xeon).", "HSE06 single point without a core hole, in VASP, from a semilocal warm-up, 4 runs (144 to 145 atoms): 511 to 625 s each on 16 vCPUs (AMD EPYC, Intel Xeon).", "HSE06 single point with a core hole, in VASP, from a semilocal warm-up, 6 runs (144 to 145 atoms): 548 to 1,044 s each on 16 vCPUs (AMD EPYC, Intel Xeon).", "PBEsol single points without a core hole and with each, in VASP, from a semilocal warm-up, 4 runs (144 to 145 atoms): 157 to 343 s each on 16 vCPUs (AMD EPYC, Intel Xeon).", "PBEsol single point without a core hole, in VASP, from a semilocal warm-up (144 atoms): 74 s on 16 vCPUs (Intel Xeon)."]}